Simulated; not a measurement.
{"formula": "Zr10Zn3Bi3", "space_group": "P-62m", "property": "optical response and colour of a metal", "method": {"name": "r²SCAN", "program": "dft", "known_error": "In our tests on 21 metals, its reflectance near 633 nm missed the measured one by 4 percentage points in the median, but by 19 to 28 in copper, TiN and AuAl₂, and in an earlier test by 38 in VN."}, "notes": ["The spectrum is that of independent particles, without local fields or spin–orbit coupling. The free electrons' damping isn't calculated, but taken as 0.1 eV. The transitions between bands are smeared by 0.1 eV, and their lifetimes, which would smooth peaks and dips, are left out.", "A reflectance is a flat surface's at normal incidence, and the colour is that of its mirror reflection in daylight. They and ε are means over polarisations. The film is free-standing and has that mean ε, and the sunlight is AM1.5G. The sphere is far smaller than the wavelength, and a value for a range is a mean over photon energy.", "The lowest plasmon is taken as the first energy at which ε₁ rises through zero with an ε₂ under 2, or under 5 if that zero is sharp. The strongest peak of energy loss can lie far higher. Over 8 eV ε₁ often grazes zero, so the plasmon can be many eV wide, and another zero could have counted. Its energy hasn't been tested against measurement."], "values": {"unscreened_plasma_energy_of_free_electrons_eV": 2.14, "least_unscreened_plasma_energy_over_polarisations_eV": 1.45, "polarisation_of_plasmon_and_onset": "along c", "lowest_plasmon_eV": 16.37, "interband_onset_eV": null, "reflectance_percent": {"450 nm": 42, "550 nm": 50, "633 nm": 53, "650 nm": 54}, "permittivity_at_633_nm": {"ε1": 1.2, "ε2": 21}, "interband_ε2": {"0.5 eV": 68, "0.75 eV": 43, "1 eV": 35, "1.25 eV": 25, "1.5 eV": 20, "2 eV": 20, "3 eV": 11, "5 eV": 10}, "colour_CIELAB": {"L*": 77, "a*": -1, "b*": 8, "C*": 8}, "sunlight_absorbed_by_an_opaque_piece_percent": 47, "daylight_through_a_10_nm_film_percent": 25, "width_of_hyperbolic_range_eV": 0.0, "absorption_of_a_small_sphere_in_water_um2_per_um3": {"400 to 700 nm": 16, "700 to 1350 nm": 5.2}, "mean_interband_ε2_from_800_to_2500_nm": 37}, "structure": {"cell": {"a": 8.391, "c": 5.766}, "sites": [["Zr", "3f", 0.2417, 0, 0], ["Zr", "3g", 0.7641, 0, 0.5], ["Zr", "4h", "1/3", "2/3", 0.2368], ["Zn", "3f", 0.6129, 0, 0], ["Bi", "3g", 0.3982, 0, 0.5]], "relaxed_in": "r²SCAN", "starting_structure": "a calculated one from the Alexandria database"}, "ground_state": {"method": "r²SCAN", "program": "dft", "energy_above_hull_meV_per_atom": 67, "magnetic_order": "none"}, "notes_on_the_results": {"notes": ["The free electrons' plasma energy is 2.14 eV (1.5 across c and 3.1 along c). The plasmon is given for light polarised along c, where the crystal conducts best. That polarisation's ε₁ first rises through zero at 0.39 eV, but with an ε₂ of 88 that is too damped to count as a plasmon. The lowest zero that is sharp, or has little loss, is the plasmon at 16.37 eV.", "For light polarised along c, the ε₂ of the transitions between bands is already over 1 at 0.3 eV, the lowest energy that is looked at, so no onset is given. A clear window, in which it stays under 1 just above the plasmon, is looked for only where the plasmon lies under 5 eV.", "The absorption of a small sphere of it in water has no strong, clear peak between 0.5 and 5 eV, but rises to 48 μm² per μm³ by 5 eV. The sphere's plasmon needs ε₁ near −3.5 and a small ε₂.", "From 0.56 eV to 1.33 eV, ε₁ is negative for one polarisation and positive for another, and that is the widest of several such stretches. But to count as hyperbolic it has to be larger in size than ε₂ in both, and no such range is 0.05 eV wide. Within that stretch it comes nearest at 0.94 eV, where ε is 8.4 + 35i across c and −11 + 43i along c."]}, "run_times": {"this_property": ["r²SCAN single point with independent-particle optics (16 atoms, 216 k-points, 251 bands, k·p interpolation between the k-points): 4.6 min on 4 vCPUs (Intel Xeon)."]}}